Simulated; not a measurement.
{"formula": "CsK3Cd2Pb2", "space_group": "Pm", "property": "spin–orbit splittings at the band edges", "method": {"name": "r²SCAN with spin–orbit coupling", "program": "dft", "known_error": "In our tests on 11 semiconductors with no atom heavier than tellurium, r²SCAN's split-off energies were typically 5% under the measured ones (in Carrier and Wei, arXiv:cond-mat/0403409), while its gaps are usually too narrow, and its spin splittings have had only one test against measurement (Sakano et al., arXiv:1205.3005)."}, "notes": ["The bands, and so the gap, were made self-consistent with spin–orbit coupling, with no atom moved.", "Coordinates of k are in the reciprocal axes of the conventional cell.", "The remaining notes are on the crystal's structure and ground state.", "Without spin–orbit coupling, the gap in r²SCAN of a compound of Pb, Bi or Po can be far wider than the real one, as it is in PbTe and Bi₂Te₃."], "values": {"r²SCAN_gap_without_the_coupling_eV": 0.23, "r²SCAN_gap_with_the_coupling_eV": 0.2, "valence_top_at": "near k = (0.12, 0.35, 0.27)", "conduction_bottom_at": "near k = (0, 0.04, 0)", "valence_spin_splitting_meV": 44, "conduction_spin_splitting_meV": 81, "conduction_spin_splitting_coefficient_α_eV_Å": 1.2}, "structure": {"cell": {"a": 6.97, "b": 6.638, "c": 7.392, "beta": 104.98}, "sites": [["Cs", "1a", 0, 0, 0], ["K", "1a", 0.3483, 0, 0.6634], ["K", "1b", 0.0765, 0.5, 0.358], ["K", "1b", 0.7209, 0.5, 0.6897], ["Cd", "2c", 0.5445, 0.2509, 0.1781], ["Pb", "1a", 0.7863, 0, 0.4598], ["Pb", "1b", 0.2855, 0.5, 0.9077]], "relaxed_in": "r²SCAN", "starting_structure": "a calculated one from the Open Quantum Materials Database"}, "ground_state": {"method": "r²SCAN", "program": "dft", "energy_above_hull_meV_per_atom": 12, "magnetic_order": "none"}, "notes_on_the_results": {"notes": ["Without the coupling, neither edge is a threefold level that lies clear of the other bands, so no split-off energy is given.", "Spins at the valence edge: the band's two branches lie 44 meV apart. The edge is a valley away from the k-points at which time reversal makes them meet, so it has no linear coefficient. Of such points the band comes nearest to the edge at the zone-boundary point k = (0, 0.5, 0.5), 81 meV lower, near which its branches part by 2αk, with α of 0.85 eV Å along [1 0 3], 0.26 along [0 1 0], and next to nothing at right angles to both.", "Spins at the conduction edge: the band's two branches lie 81 meV apart. The edge lies 0.039 Å⁻¹ from Γ, where time reversal makes them meet, and 24 meV lower than the band there. Near Γ they part by 2αk, with a linear coefficient α of 1.18 eV Å along [0 1 0], 0.35 along [3 0 −2], and next to nothing at right angles to both. The spins keep mostly to one axis, along [3 0 −1]. Their component along it makes up 93% of their squared length, with each direction of k weighted by its splitting squared. Rashba's pattern makes up 74% of the spins' squared length, with the same weights."]}, "run_times": {"this_property": ["r²SCAN+SOC single point with band energies (8 atoms, 40 k-points, with a search for the band edges over many further k-points): 51 s on 16 vCPUs (Intel Xeon)."]}}